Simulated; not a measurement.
{"formula": "Ca6AuN3Br2", "space_group": "P-3m1", "property": "electric field gradients and quadrupole couplings", "method": {"name": "r²SCAN", "program": "dft", "known_error": "These runs use's own PAW data, which differ from the ground state's."}, "notes": ["The gradients are for atoms at rest. Vzz is the tensor's principal value of largest size. A coupling is the size of eQVzz/h, for the isotope's tabulated quadrupole moment Q (Stone, IAEA, INDC(NDS)-0833, 2021). A site's number counts its element's sites in the structure's order.", "Spin–orbit coupling is left out, which can move the gradients at and beside Au. In our tests it moved some heavy elements' by next to nothing, and Bi's in Bi₂Se₃ by over half.", "The remaining notes are on the crystal's structure and ground state.", "In our tests on compounds of Rh, Ir, Pd, Pt or Au with oxygen or a halogen, the gap in r²SCAN was typically 30 to 50% narrower than HSE06's, which may itself be too wide."], "structure": {"cell": {"a": 3.682, "c": 20.748}, "sites": [["Ca", "2c", 0, 0, 0.2271], ["Ca", "2d", "1/3", "2/3", 0.1095], ["Ca", "2d", "1/3", "2/3", 0.5586], ["Au", "1a", 0, 0, 0], ["N", "1b", 0, 0, 0.5], ["N", "2d", "1/3", "2/3", 0.8309], ["Br", "2d", "1/3", "2/3", 0.3343]], "relaxed_in": "r²SCAN", "starting_structure": "a calculated one, made by putting other elements into a structure from the Materials Project or the Crystallography Open Database and relaxing it with the learned potential PET-OMat"}, "values": {"sites": {"Ca1": {"Vzz_1e21_V_per_m2": 1.94, "asymmetry": 0.0, "isotope": "43Ca", "quadrupole_coupling_size_MHz": 1.92, "highest_NQR_line_MHz": 0.411}, "Ca2": {"Vzz_1e21_V_per_m2": 1.8, "asymmetry": 0.0, "isotope": "43Ca", "quadrupole_coupling_size_MHz": 1.77, "highest_NQR_line_MHz": 0.38}, "Ca3": {"Vzz_1e21_V_per_m2": 1.9, "asymmetry": 0.0, "isotope": "43Ca", "quadrupole_coupling_size_MHz": 1.88, "highest_NQR_line_MHz": 0.402}, "Au": {"Vzz_1e21_V_per_m2": 13.8, "asymmetry": 0.0, "Vzz_axis": "along c", "isotope": "197Au", "quadrupole_coupling_size_MHz": 183, "highest_NQR_line_MHz": 91.5}, "N1": {"Vzz_1e21_V_per_m2": 1.04, "asymmetry": 0.0, "isotope": "14N", "quadrupole_coupling_size_MHz": 0.516, "highest_NQR_line_MHz": 0.387}, "N2": {"Vzz_1e21_V_per_m2": 1.3, "asymmetry": 0.0, "isotope": "14N", "quadrupole_coupling_size_MHz": 0.644, "highest_NQR_line_MHz": 0.483}, "Br": {"Vzz_1e21_V_per_m2": 10.3, "asymmetry": 0.0, "isotope": "79Br", "quadrupole_coupling_size_MHz": 76.6, "highest_NQR_line_MHz": 38.3}}}, "ground_state": {"method": "r²SCAN", "program": "dft", "energy_above_hull_meV_per_atom": 7, "magnetic_order": "none"}, "notes_on_the_results": {"notes": ["By Löwdin's projections in the DFT code, Au's d orbitals hold 9.80 electrons, and dxy + dx²−y² − (dxz + dyz)/2 − dz² is +0.03, with z along the axis of Vzz. These counts move charge from anions to cations, so they compare only between sites with like neighbours, and to about 0.03 electron. A positive imbalance makes Vzz more positive, but uneven p orbitals, which aren't counted, often outweigh it.", "The gradient at Au is less sure than the known error says. Those of linear gold(I) were 11 to 38% too small, and those of square-planar gold(III) up to 1.9 mm/s off, most of all where the measured one is near zero."]}, "run_times": {"this_property": ["r²SCAN single point with electric field gradients (12 atoms, 200 k-points): 13 s on 4 vCPUs (Intel Xeon).", "r²SCAN single point (12 atoms, 200 k-points): 11 s on 4 vCPUs (AMD EPYC).", "Together these used 96 vCPU-seconds."]}}